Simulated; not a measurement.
{"formula": "MnIr3", "space_group": "Pmmm", "property": "Mössbauer parameters", "of": {"nucleus": "193Ir"}, "method": {"name": "r²SCAN", "program": "dft", "known_error": "These runs use the DFT code's usual PAW data, as the ground state did."}, "notes": ["The hyperfine field rests on the calculated magnetic order, leaves out its orbital and dipolar parts, which can be as large, and isn't given as a value. It has hardly been tested at this nucleus, and may be several times off.", "Spin–orbit coupling is left out, which can move the gradients at and beside Ir. In our tests it moved some heavy elements' by next to nothing, and Bi's in Bi₂Se₃ by over half.", "The gradients are those of the magnetic state, whose order, uneven filling of the orbitals or slight distortion can give a site a gradient or an asymmetry that the structure's symmetry forbids.", "Where the asymmetry is near 1, the signs and Vzz's axis say little.", "The line was fitted to shifts from −2.26 to +0.26 mm/s, so one outside that range may be further off.", "The remaining notes are on the crystal's structure and ground state.", "r²SCAN can give a metal moments that are too large, or that the real one lacks, and can choose the wrong order."], "caution": "The crystal's structure or ground state is in some doubt; see the notes after the results.", "values": {"sites": {"Ir1": {"isomer_shift_mm_per_s": 0.26, "quadrupole_splitting_mm_per_s": -0.99, "Vzz_1e21_V_per_m2": -5.73, "asymmetry": 0.88, "Vzz_axis": "along c (towards a neighbouring Mn)", "contact_hyperfine_field_T": null}, "Ir2": {"isomer_shift_mm_per_s": 0.38, "quadrupole_splitting_mm_per_s": 0.74, "Vzz_1e21_V_per_m2": 4.74, "asymmetry": 0.22, "Vzz_axis": "along b", "contact_hyperfine_field_T": null}}, "mean_isomer_shift_mm_per_s": 0.34}, "structure": {"cell": {"a": 2.722, "b": 3.785, "c": 5.419}, "sites": [["Mn", "1a", 0, 0, 0], ["Ir", "1c", 0, 0, 0.5], ["Ir", "2t", 0.5, 0.5, 0.2479]], "relaxed_in": "r²SCAN", "starting_structure": "a calculated one from the Alexandria database"}, "ground_state": {"method": "r²SCAN", "program": "dft", "energy_above_hull_meV_per_atom": 47, "magnetic_order": "antiferromagnetic"}, "notes_on_the_results": {"notes": ["The parameters are for atoms at rest. Velocities are for the γ ray of 73 keV. The splitting has the sign of eQVzz, for the ground level's tabulated quadrupole moment Q of +751 mb (Stone, IAEA, INDC(NDS)-0833, 2021). A site's number counts its element's sites in the structure's order.", "At Ir1 the calculation gives a contact hyperfine field of zero.", "At Ir2 the calculation gives a contact hyperfine field of zero.", "By Löwdin's projections in the DFT code, Ir1's d orbitals hold 7.88 electrons, and dxy + dx²−y² − (dxz + dyz)/2 − dz² is −0.14, with z along the axis of Vzz; Ir2's d orbitals hold 7.96 electrons, and dxy + dx²−y² − (dxz + dyz)/2 − dz² is −0.04, with z along the axis of Vzz. These counts move charge from anions to cations, so they compare only between sites with like neighbours, and to about 0.03 electron. A positive imbalance makes Vzz more positive, but uneven p orbitals, which aren't counted, often outweigh it.", "The isomer shift is against Ir metal, from the density at the nucleus by a straight line that is fitted to the measured shifts of 7 sites. So few sites make the known error itself unsure, and five of them are complex ions, which we calculated in salts of our own choice.", "The remaining notes are on the crystal's structure and ground state.", "Another structure of this formula, one built by analogy with a form of FeIr₃, in space group I4/mmm, lies 31 meV per atom below the crystal."]}, "run_times": {"this_property": ["r²SCAN single point with electric field gradients (8 atoms, 3,672 k-points, spin-polarised): 7.0 min on 16 vCPUs (Intel Xeon).", "r²SCAN single point with electric field gradients on a coarser k-mesh as a check (8 atoms, 1,584 k-points, spin-polarised): 40 s on 16 vCPUs (Intel Xeon).", "r²SCAN single point (8 atoms, 880 k-points, spin-polarised): 20 s on 16 vCPUs (Intel Xeon).", "Together these used 2.1 vCPU-hours."]}}